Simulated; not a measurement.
{"material": "amorphous SiO₂/largely crystalline HfO₂ with an oxide layer of 50% Cs and 50% Sc", "family": "dipole layers between amorphous silica and largely crystalline hafnia", "design": {"dopant": "Cs", "codopant": "Sc", "share": 50}, "added_cations_1e14_per_cm2": {"Cs": 3.63, "Sc": 3.63}, "method": "Learned potentials made this structure. NEP89 quenched the two films, and PET-MAD relaxed them, and then, with every mass set to 25 u, melted the middle of the stack at 5000 K, held it at 3200 K for 4.5 ps, cooled it to 1400 K in 9 ps and then to 100 K, and relaxed it. r²SCAN at 500 eV (PAW, Γ point, dipole correction) then relaxed it for up to 12 steps, towards 0.12 eV/Å. Atoms tagged 0 stayed where the potentials put them, and those tagged 2 moved as one body. The undoped stacks' and crystalline oxides' values were calculated beforehand in the DFT code, with the same PAW files. A threshold shift is the vacuum step of a blank, which is the same stack with a layer of HfO₂, less this stack's.", "check_against_measurements": "This method missed its check: for six elements, differences between mean shifts were 0.32 V off, where 0.25 was allowed and predicting no change gives 0.44. That supports a large change's direction, and not its size. The other quantities are unchecked. No measured shift was compared for Cs. Measured with Sc alone, in other stacks: −0.05 V for a whole film of its oxide, with fixed charge taken out (Adachi et al., ECS Transactions 11(4), 157, 2007).", "limits": "There is no silicon channel, gate metal or fixed charge, and the layer was put at the interface by hand. The potentials have no explicit long-range electrostatics. PET-MAD's energies favour large dipoles more than r²SCAN's do, so it probably exaggerates differences between layers. The slab's free faces can set its gap. The melt's height is fixed by an assumed volume for each oxide, which the added thickness mostly repeats.", "note": "This is one small glass. Its step scatters from glass to glass by 0.6 to 1.2 V, depending on the layer, so only the mean of many is a prediction. A state's shares are as the DFT code divides it among the atoms, and another division would give other shares.", "zero_of_the_shifts": "The blank only adds HfO₂ to HfO₂, which should shift nothing, yet its vacuum step lies 0.26 ± 0.05 V from that of the stack with no layer, for an unknown cause. So the zero of these shifts is unsure by about that much, and those from the blank were mostly more negative than the measured ones.", "threshold_shift_of_all_cells_V": {"mean": -1.004, "standard_error": 0.094, "cells": 127, "mean_from_the_stack_with_no_layer": -0.738}, "r2SCAN": {"vacuum_step_hafnia_less_silica_eV": -1.058, "slab_gap_eV": 4.102, "highest_filled_state_shares": {"Si": 0.05, "O": 0.93, "Hf": 0.0, "Sc": 0.0, "Cs": 0.02}, "lowest_empty_state_shares": {"Si": 0.0, "O": 0.4, "Hf": 0.6, "Sc": 0.0, "Cs": 0.0}, "threshold_shift_V": -1.084, "largest_force_left_eV_per_angstrom": 0.074, "dopants": {"Cs": {"effective_coordination_number": 6.21, "oxygen_bond_angstrom": 3.148, "share_of_its_oxygens_on_Si": 0.52, "share_of_its_oxygens_on_Hf": 0.57}, "Sc": {"effective_coordination_number": 4.65, "oxygen_bond_angstrom": 2.065, "share_of_its_oxygens_on_Si": 0.19, "share_of_its_oxygens_on_Hf": 0.81}}, "Si_O_Si_bridges": 45, "oxygens_on_one_Si": 6, "O_O_bonds": 0}, "structure_from_the_learned_potentials": {"cell_angstrom": [10.5, 10.5, 30.0], "elements": "Si Si O O O Si O Si Si O O Si O O Si O O O O O O Si O O Si Si Si Si O O O Si O O O O Si O Si O O O O O Si O O O Si O O Si O Si O O Si O O O Si O Si O O O O O Si O Si O Hf O Hf O O O O O O O O O Hf Hf Hf Hf O O O O O O O Hf Hf Hf O O O O O Hf Hf O O O O Hf O Hf O O O Hf O Hf Hf O Hf O O Hf O O O O Hf Hf Hf O Hf O O O O O Hf O Hf O O O O O Sc Cs Cs Sc O Cs O O O O Cs Sc O Sc", "tags": "1101001110111000010010110100001001100010000000110111110001011111001110111111111111212121212221121122212222212222121221221212122121211121211112221111111111111111", "positions_angstrom": [[0.898, 4.335, 10.074], [5.488, 7.387, 9.678], [6.332, 1.3, 5.414], [6.108, 2.257, 12.83], [5.314, 8.679, 8.621], [4.929, 1.329, 6.267], [3.672, 1.695, 12.162], [8.508, 4.086, 10.767], [7.602, 7.476, 14.767], [9.841, 3.925, 7.141], [7.522, 5.194, 11.4], [7.549, 10.049, 13.415], [2.343, 4.073, 10.776], [1.359, 10.039, 5.66], [8.41, 9.022, 7.608], [3.289, 8.158, 5.841], [5.456, 6.79, 6.637], [10.068, 4.544, 10.951], [3.045, 9.826, 7.853], [9.927, 9.384, 7.179], [4.035, 6.763, 10.24], [8.284, 3.799, 7.602], [4.821, 3.815, 11.113], [8.318, 8.921, 14.37], [10.483, 0.13, 6.306], [1.287, 9.354, 11.244], [7.74, 1.018, 6.188], [6.879, 6.454, 7.331], [4.402, 2.863, 6.347], [0.426, 1.409, 7.176], [3.445, 2.156, 9.557], [3.821, 6.833, 6.62], [3.861, 0.31, 5.577], [4.266, 1.149, 15.942], [8.366, 2.755, 11.676], [8.003, 7.577, 7.003], [0.567, 2.962, 7.567], [3.082, 6.84, 8.098], [3.714, 3.716, 9.922], [7.867, 2.301, 7.175], [8.279, 9.181, 9.2], [9.19, 0.723, 5.434], [6.716, 6.516, 8.951], [3.444, 5.372, 5.993], [4.472, 10.071, 8.627], [1.948, 3.514, 6.993], [8.234, 1.01, 13.695], [4.328, 10.383, 10.206], [2.856, 9.693, 6.223], [7.934, 3.574, 14.242], [2.668, 3.424, 17.041], [2.502, 6.923, 9.557], [6.169, 7.582, 11.131], [7.678, 2.461, 13.135], [8.104, 3.951, 9.194], [0.556, 2.949, 9.185], [3.469, 4.04, 6.943], [8.577, 6.451, 15.511], [7.447, 10.14, 6.97], [8.764, 7.481, 11.246], [7.422, 6.75, 11.772], [1.604, 8.991, 12.73], [4.684, 2.944, 12.544], [4.173, 3.732, 13.843], [3.98, 4.497, 8.448], [5.157, 0.792, 7.801], [1.283, 5.819, 9.489], [7.751, 9.784, 11.818], [3.298, 1.026, 10.731], [7.414, 4.981, 6.907], [8.749, 9.04, 10.756], [10.222, 9.615, 10.88], [7.487, 6.727, 20.364], [6.778, 7.513, 18.598], [7.752, 1.464, 20.465], [2.483, 2.741, 20.892], [1.726, 0.001, 17.654], [4.038, 8.564, 16.441], [9.374, 7.501, 20.791], [0.989, 7.886, 18.742], [5.881, 2.711, 20.908], [9.434, 2.807, 20.914], [2.403, 9.652, 24.578], [6.033, 4.658, 16.867], [2.4, 2.967, 23.052], [2.426, 3.99, 19.172], [5.9, 8.216, 23.058], [5.773, 9.249, 19.089], [4.151, 6.813, 22.572], [4.143, 0.034, 18.828], [9.402, 9.648, 24.582], [7.65, 9.335, 22.765], [2.4, 1.591, 24.525], [7.634, 2.595, 18.854], [0.792, 2.558, 18.907], [4.153, 0.302, 24.15], [4.947, 6.794, 17.081], [9.459, 3.761, 18.84], [2.401, 6.842, 24.527], [0.651, 9.335, 22.762], [0.654, 6.814, 22.571], [9.401, 0.342, 20.087], [0.651, 4.085, 22.759], [5.901, 2.968, 23.052], [7.652, 0.301, 24.151], [2.398, 4.4, 24.579], [7.649, 6.815, 22.572], [4.157, 2.66, 18.942], [4.15, 1.564, 22.568], [7.651, 5.551, 24.151], [0.653, 1.563, 22.567], [9.401, 2.967, 23.052], [3.788, 5.838, 15.874], [5.902, 4.396, 24.581], [5.864, 5.452, 20.639], [4.15, 5.551, 24.153], [7.652, 1.563, 22.568], [5.295, 9.936, 15.838], [0.652, 5.551, 24.15], [9.401, 6.838, 24.525], [0.585, 1.355, 20.482], [4.151, 4.085, 22.764], [4.171, 5.33, 18.697], [9.401, 8.217, 23.056], [5.857, 8.052, 20.93], [4.154, 9.338, 22.761], [9.401, 1.587, 24.521], [9.374, 3.925, 16.922], [2.402, 8.218, 23.055], [4.235, 1.378, 20.472], [0.652, 0.302, 24.148], [2.434, 8.001, 20.91], [4.161, 6.554, 20.457], [8.059, 5.118, 19.348], [5.9, 9.645, 24.586], [4.13, 7.916, 18.873], [9.402, 4.398, 24.579], [2.47, 5.457, 20.624], [2.433, 9.247, 19.015], [6.13, 0.218, 20.417], [0.769, 6.767, 20.359], [5.902, 1.586, 24.519], [7.652, 4.085, 22.762], [5.898, 6.837, 24.527], [6.278, 7.685, 15.687], [1.88, 8.266, 10.149], [4.243, 3.953, 15.849], [1.166, 1.015, 14.048], [3.854, 7.264, 13.248], [7.888, 4.597, 15.9], [7.119, 6.834, 13.351], [0.9, 6.11, 16.158], [0.506, 5.12, 19.144], [2.234, 0.186, 20.464], [6.482, 10.056, 17.4], [6.03, 9.978, 13.951], [9.376, 9.458, 17.337], [6.012, 4.043, 19.169], [1.854, 0.362, 10.845], [3.09, 1.429, 17.456]]}, "structure_after_r2SCAN": {"cell_angstrom": [10.5, 10.5, 30.0], "elements": "Si Si O O O Si O Si Si O O Si O O Si O O O O O O Si O O Si Si Si Si O O O Si O O O O Si O Si O O O O O Si O O O Si O O Si O Si O O Si O O O Si O Si O O O O O Si O Si O Hf O Hf O O O O O O O O O Hf Hf Hf Hf O O O O O O O Hf Hf Hf O O O O O Hf Hf O O O O Hf O Hf O O O Hf O Hf Hf O Hf O O Hf O O O O Hf Hf Hf O Hf O O O O O Hf O Hf O O O O O Sc Cs Cs Sc O Cs O O O O Cs Sc O Sc", "tags": "1101001110111000010010110100001001100010000000110111110001011111001110111111111111212121212221121122212222212222121221221212122121211121211112221111111111111111", "positions_angstrom": [[0.942, 4.337, 10.067], [5.53, 7.407, 9.682], [6.332, 1.3, 5.414], [6.221, 2.385, 12.841], [5.314, 8.679, 8.621], [4.929, 1.329, 6.267], [3.817, 1.744, 12.151], [8.554, 4.139, 10.738], [7.847, 7.651, 14.651], [9.841, 3.925, 7.141], [7.585, 5.26, 11.373], [7.725, 10.194, 13.299], [2.378, 4.038, 10.774], [1.359, 10.039, 5.66], [8.41, 9.022, 7.608], [3.289, 8.158, 5.841], [5.456, 6.79, 6.637], [10.11, 4.597, 10.925], [3.045, 9.826, 7.853], [9.927, 9.384, 7.179], [4.102, 6.75, 10.237], [8.284, 3.799, 7.602], [4.908, 3.836, 11.028], [8.551, 9.063, 14.17], [10.483, 0.13, 6.306], [1.337, 9.384, 11.274], [7.74, 1.018, 6.188], [6.879, 6.454, 7.331], [4.402, 2.863, 6.347], [0.426, 1.409, 7.176], [3.478, 2.148, 9.547], [3.821, 6.833, 6.62], [3.861, 0.31, 5.577], [4.604, 1.523, 15.791], [8.439, 2.796, 11.614], [8.003, 7.577, 7.003], [0.567, 2.962, 7.567], [3.082, 6.84, 8.098], [3.748, 3.709, 9.903], [7.867, 2.301, 7.175], [8.279, 9.181, 9.2], [9.19, 0.723, 5.434], [6.716, 6.516, 8.951], [3.444, 5.372, 5.993], [4.472, 10.071, 8.627], [1.948, 3.514, 6.993], [8.392, 1.144, 13.648], [4.374, 10.385, 10.21], [2.856, 9.693, 6.223], [8.11, 3.725, 14.144], [2.995, 3.786, 16.847], [2.565, 6.934, 9.582], [6.253, 7.651, 11.109], [7.797, 2.577, 13.096], [8.104, 3.951, 9.194], [0.556, 2.949, 9.185], [3.469, 4.04, 6.943], [8.864, 6.66, 15.376], [7.447, 10.14, 6.97], [8.853, 7.553, 11.231], [7.511, 6.817, 11.742], [1.533, 9.043, 12.785], [4.796, 3.036, 12.491], [4.267, 3.91, 13.71], [3.98, 4.497, 8.448], [5.157, 0.792, 7.801], [1.348, 5.83, 9.52], [7.89, 9.946, 11.708], [3.381, 1.05, 10.751], [7.414, 4.981, 6.907], [8.847, 9.098, 10.708], [10.332, 9.642, 10.733], [7.899, 7.04, 20.1], [7.172, 7.825, 18.368], [8.167, 1.789, 20.212], [2.88, 3.072, 20.646], [2.077, 0.296, 17.386], [4.322, 8.902, 16.327], [9.785, 7.829, 20.519], [1.424, 8.162, 18.449], [6.289, 3.042, 20.643], [9.842, 3.139, 20.65], [2.816, 9.999, 24.317], [6.383, 4.906, 16.716], [2.814, 3.315, 22.791], [2.801, 4.34, 18.954], [6.313, 8.564, 22.797], [6.178, 9.569, 18.869], [4.564, 7.16, 22.311], [4.544, 0.35, 18.582], [9.815, 9.995, 24.321], [8.063, 9.682, 22.504], [2.813, 1.939, 24.264], [8.047, 2.911, 18.597], [1.206, 2.862, 18.654], [4.566, 0.65, 23.888], [5.27, 7.091, 16.921], [9.881, 4.069, 18.597], [2.814, 7.189, 24.266], [1.064, 9.682, 22.501], [1.067, 7.161, 22.31], [9.803, 0.661, 19.842], [1.064, 4.432, 22.498], [6.314, 3.316, 22.791], [8.065, 0.648, 23.89], [2.812, 4.747, 24.318], [8.062, 7.162, 22.31], [4.53, 2.983, 18.693], [4.563, 1.911, 22.307], [8.065, 5.899, 23.89], [1.067, 1.91, 22.305], [9.814, 3.315, 22.791], [4.172, 6.131, 15.671], [6.316, 4.744, 24.32], [6.274, 5.779, 20.385], [4.564, 5.899, 23.892], [8.066, 1.911, 22.306], [5.565, 10.273, 15.714], [1.065, 5.898, 23.889], [9.815, 7.186, 24.264], [0.992, 1.669, 20.234], [4.565, 4.433, 22.503], [4.533, 5.661, 18.482], [9.814, 8.565, 22.795], [6.282, 8.386, 20.687], [4.567, 9.685, 22.5], [9.814, 1.935, 24.26], [9.798, 4.166, 16.679], [2.815, 8.565, 22.794], [4.647, 1.711, 20.212], [1.065, 0.65, 23.887], [2.828, 8.348, 20.645], [4.561, 6.874, 20.236], [8.467, 5.436, 19.063], [6.314, 9.993, 24.325], [4.547, 8.23, 18.678], [9.815, 4.745, 24.318], [2.859, 5.794, 20.414], [2.844, 9.548, 18.72], [6.546, 0.556, 20.166], [1.176, 7.102, 20.099], [6.315, 1.933, 24.258], [8.065, 4.433, 22.501], [6.312, 7.184, 24.266], [6.577, 7.965, 15.591], [2.004, 8.277, 10.235], [4.578, 4.226, 15.683], [1.25, 1.27, 13.964], [4.06, 7.684, 13.192], [8.222, 4.797, 15.773], [7.255, 6.917, 13.323], [1.248, 6.451, 15.776], [0.902, 5.436, 18.916], [2.63, 0.515, 20.167], [6.868, 10.367, 17.169], [6.204, 10.134, 13.811], [9.758, 9.706, 17.086], [6.436, 4.356, 18.916], [1.948, 0.389, 10.938], [3.369, 1.789, 17.266]]}, "run_times": ["melt and quench of 2 cells with the learned potential PET-MAD, 64 runs (160 atoms): 2,066 to 4,854 s each on 4 vCPUs (AMD EPYC, Intel Xeon).", "r²SCAN relaxation, 127 runs (160 atoms): 124 to 1,353 s each on 16 vCPUs (AMD EPYC, Intel Xeon).", "HSE06 single point, 4 runs (160 atoms): 469 to 1,361 s each on 16 vCPUs (AMD EPYC, Intel Xeon)."]}